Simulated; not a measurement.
{"formula": "Rb6PuI8", "space_group": "R-3", "property": "electric field gradients and quadrupole couplings", "method": {"name": "r²SCAN+U (U = 1 eV on Pu)", "program": "dft", "known_error": "In our tests on 74 crystals, none a known magnet or with a U, 83 quadrupole couplings lay typically 10% from the measured ones, but small ones can be far off, and in four salts with nearly degenerate d orbitals Fe's Mössbauer splittings were mostly 1.6 to 3 times too large."}, "notes": ["The gradients are for atoms at rest. Vzz is the tensor's principal value of largest size. A coupling is the size of eQVzz/h, for the isotope's tabulated quadrupole moment Q (Stone, IAEA, INDC(NDS)-0833, 2021). A site's number counts its element's sites in the structure's order.", "Spin–orbit coupling is left out, which can move the gradients at and beside Pu and I. In our tests it moved some heavy elements' by next to nothing, and Bi's in Bi₂Se₃ by over half.", "The gradients are those of the magnetic state, whose order, uneven filling of the orbitals or slight distortion can give a site a gradient or an asymmetry that the structure's symmetry forbids. Where it makes a site's atoms differ, the largest is given. An NQR line leaves out the hyperfine field of that order, which would split it.", "The remaining notes are on the crystal's structure and ground state.", "In our tests, r²SCAN+U put plutonium's dihalides, Pu₂Cl₅ and Pu₂Br₅ 40 to 110 meV per atom below mixtures of the metal and the trihalide. That is doubtful, since a study of the phase diagram of Pu and PuCl₃ found no lower chloride (Los Alamos report LADC-5728).", "The ground state's two gaps alone don't show whether spin–orbit coupling has inverted the bands.", "With spin–orbit coupling a gap in r²SCAN+U is usually too narrow, unless the bands are inverted, so it needn't be nearer the real one than the gap without.", "r²SCAN+U can choose the wrong magnetic order, or give one to a crystal that really has none."], "caution": "Some of these results are doubtful; see the notes after them.", "values": {"sites": {"Rb": {"Vzz_1e21_V_per_m2": -1.1, "asymmetry": 0.96, "isotope": "87Rb", "quadrupole_coupling_size_MHz": 3.54, "highest_NQR_line_MHz": 2.02}, "Pu": {"Vzz_1e21_V_per_m2": null}, "I1": {"Vzz_1e21_V_per_m2": 0.159, "asymmetry": 0.0, "Vzz_axis": "along c", "isotope": "127I", "quadrupole_coupling_size_MHz": 2.64, "highest_NQR_line_MHz": 0.793}, "I2": {"Vzz_1e21_V_per_m2": 8.83, "asymmetry": 0.41, "Vzz_axis": "towards a neighbouring Pu", "isotope": "127I", "quadrupole_coupling_size_MHz": 147, "highest_NQR_line_MHz": 42.7}}}, "structure": {"cell": {"a": 10.816, "c": 21.615}, "sites": [["Rb", "18f", 0.0152, 0.4019, 0.9213], ["Pu", "3a", 0, 0, 0], ["I", "6c", 0, 0, 0.3405], ["I", "18f", 0.0087, 0.2532, 0.0857]], "relaxed_in": "r²SCAN+U (U = 1 eV on Pu)", "starting_structure": "a calculated one from the Alexandria database"}, "ground_state": {"method": "r²SCAN+U", "program": "dft", "energy_above_hull_meV_per_atom": 17, "magnetic_order": "ferromagnetic", "kind_of_order_is_decided_in_this_method": false}, "notes_on_the_results": {"notes": ["In 10²¹ V/m², Vzz comes out as +4.29 (asymmetry 0.00) at Pu. That isn't given as a value, since the f shell may be partly filled, and this calculation can't be relied on for which of its orbitals are filled.", "By Löwdin's projections, I1's p orbital along the axis of Vzz holds 1.93 electrons, and the two across it 1.92 each on average; I2's p orbital along the axis of Vzz holds 1.82 electrons, and the two across it 1.89 each on average. These counts move charge from anions to cations, so they compare only between sites with like neighbours, and to about 0.03 electron. In our tests an imbalance of under 0.2 electron followed the gradient poorly.", "Where the asymmetry is near 1, Vzz's sign and axis say little.", "The remaining notes are on the crystal's structure and ground state.", "The ground state's moments on plutonium are the spins alone, without the orbital moments that spin–orbit coupling brings. The real moments on plutonium, and their order, may be quite different, or they may vanish.", "The magnetic order is undecided, since the lowest states are too close to rank with confidence. The spins lie 9.5 Å or more apart and hardly couple, so they would be paramagnetic at all but the lowest temperatures.", "The gap depends on the order: in r²SCAN+U and on the same k-points, another state, with opposed spins and no net moment, has a gap that is 0.06 eV wider.", "The electrons with a U may settle in several states, and this is the lowest that a search found in this cell."]}, "run_times": {"this_property": ["r²SCAN+U single point with electric field gradients (15 atoms, 4×4×4 k-mesh, spin-polarised): 21 s on 16 vCPUs (AMD EPYC).", "r²SCAN+U single point (15 atoms, 4×4×4 k-mesh, spin-polarised): 98 s on 16 vCPUs (Intel Xeon).", "Together these used 32 vCPU-minutes."]}}